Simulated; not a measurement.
{"formula": "CsBePuSe3", "space_group": "P2_1/m", "property": "magnetic ground state among collinear orders", "method": {"name": "r²SCAN+rVV10", "program": "dft", "known_error": "On compounds of Ce, Yb and the actinides in our tests, it told rightly whether a magnet has a net moment or is an antiferromagnet in 29 of 41, and gave moments to 30 of 43 that have no magnetic order."}, "notes": ["The moments are spins alone, and a site's is that within a sphere whose radius is about 0.4 of its atom's shortest bond.", "A label such as Se1 counts that element's sites, in the structure's order.", "The values with spin–orbit coupling rest on a further run, with no atom moved and the spins started along c. All the others leave it out. A small change in an actinide's spin doesn't show that the coupling matters little.", "A partly filled 5f shell has several states in r²SCAN, and a calculation can end in one that is up to 0.1 eV per atom above the lowest, with another gap and another ranking of the magnetic orders.", "The moments on plutonium are the spins alone, without the orbital moment, which opposes the spin and is usually as large or larger. The real moments on plutonium, and their order, may be quite different, or they may vanish. With five 5f electrons plutonium's real moment is about 1 μB at most, and with six it is zero, so a larger spin here doesn't mean a larger real moment.", "r²SCAN puts the filled 5f levels of plutonium too high and the empty ones too low, so the real gap may be much wider than r²SCAN's."], "caution": "Some of these results are doubtful; see the notes after them.", "values": {"magnetic_order": "ferromagnetic", "kind_of_order_is_decided_in_this_method": false, "net_moment_μB_per_formula_unit": 5.0, "magnetisation_T": 0.32, "site_moments_μB": {"Pu": 4.81, "Se1": -0.03, "Se2": -0.08}, "with_spin_orbit": {"sizes_of_spin_moments_μB": {"Pu": 4.64}, "net_spin_moment_μB_per_formula_unit": 4.86}, "without_it_on_the_same_k_points": {"sizes_of_spin_moments_μB": {"Pu": 4.81}, "net_spin_moment_μB_per_formula_unit": 5.0}, "list_of_orders": [{"order": "spins opposed in none of the Pu–Pu pairs at 4.08 Å, none at 4.15 Å, none at 7.93 Å and all at 8.27 Å", "energy_meV_per_magnetic_atom": -0.2}, {"order": "parallel spins", "energy_meV_per_magnetic_atom": 0}, {"order": "spins opposed in none of the Pu–Pu pairs at 4.08 Å, none at 4.15 Å, all at 7.93 Å and all at 8.27 Å", "energy_meV_per_magnetic_atom": 0.1}, {"order": "spins opposed in none of the Pu–Pu pairs at 4.08 Å, none at 4.15 Å, all at 7.93 Å and none at 8.27 Å", "energy_meV_per_magnetic_atom": 0.2}, {"order": "spins opposed in all of the Pu–Pu pairs at 4.08 Å, half at 4.15 Å, half at 7.93 Å and half at 8.27 Å", "energy_meV_per_magnetic_atom": 14.4}]}, "structure": {"cell": {"a": 9.922, "b": 4.078, "c": 9.732, "beta": 110.13}, "sites": [["Cs", "2e", 0.2072, 0.25, 0.2422], ["Be", "2e", 0.0738, 0.25, 0.6088], ["Pu", "2e", 0.6701, 0.25, 0.1488], ["Se", "2e", 0.1177, 0.25, 0.8447], ["Se", "2e", 0.5291, 0.25, 0.8342], ["Se", "2e", 0.8415, 0.25, 0.4669]], "relaxed_in": "r²SCAN+rVV10", "starting_structure": "a calculated one from the Alexandria database"}, "ground_state": {"method": "r²SCAN+rVV10", "program": "dft", "energy_above_hull_meV_per_atom": 52}, "notes_on_the_results": {"notes": ["By their coarse meshes of k-points, the list's energies can be several meV off.", "The magnetic order is undecided, since the lowest states are too close to rank with confidence. One of them has opposed spins and no net moment, and the values are for another.", "No state is clearly lower than this one, of those found from ten collinear starts. The list's distances and energies, per Pu, are from rougher runs with fewer k-points, on the structure relaxed from parallel spins. With the full k-points, and relaxed only where that promised a gain, the best other state lies 0.1 meV per Pu lower. That is so slight that parallel spins are shown by convention. In the rougher runs, an opposed order at +2.6 meV per Pu has a gap in r²SCAN+rVV10 that is 0.17 eV wider than parallel spins'. The list leaves out further states, from +2.6 up."]}}